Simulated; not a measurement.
{"formula": "LiAcSi", "space_group": "P6_3/mmc", "property": "optical response and colour of a metal", "method": {"name": "r²SCAN", "program": "dft", "known_error": "In our tests on 21 metals, its reflectance near 633 nm missed the measured one by 4 percentage points in the median, but by 19 to 28 in copper, TiN and AuAl₂, and in an earlier test by 38 in VN."}, "notes": ["The spectrum is that of independent particles, without local fields or spin–orbit coupling. The free electrons' damping isn't calculated, but taken as 0.1 eV. The transitions between bands are smeared by 0.1 eV, and their lifetimes, which would smooth peaks and dips, are left out.", "A reflectance is a flat surface's at normal incidence, and the colour is that of its mirror reflection in daylight. They and ε are means over polarisations. The film is free-standing and has that mean ε, and the sunlight is AM1.5G. The sphere is far smaller than the wavelength, and a value for a range is a mean over photon energy. The dip is the lowest clear local minimum from 390 to 750 nm, and its place is only rough."], "caution": "Some of these results are doubtful; see the notes after them.", "structure": {"cell": {"a": 4.632, "c": 8.314}, "sites": [["Li", "2c", "1/3", "2/3", 0.25], ["Ac", "2a", 0, 0, 0], ["Si", "2d", "1/3", "2/3", 0.75]], "relaxed_in": "r²SCAN", "starting_structure": "a guess, made by putting other elements into another crystal's structure, and relaxing or resizing it with learned potentials"}, "values": {"unscreened_plasma_energy_of_free_electrons_eV": null, "polarisation_of_plasmon_and_onset": "none, as they are those of the mean ε", "lowest_plasmon_eV": null, "interband_onset_eV": null, "reflectance_percent": {"450 nm": 34, "550 nm": 42, "633 nm": 49, "650 nm": 48}, "permittivity_at_633_nm": {"ε1": 5.2, "ε2": 20}, "dip_in_reflectance": {"wavelength_nm": 440, "reflectance_percent": 33}, "interband_ε2": {"0.5 eV": 13, "0.75 eV": 17, "1 eV": 13, "1.25 eV": 15, "1.5 eV": 19, "2 eV": 19, "3 eV": 9.8, "5 eV": 6.7}, "colour_CIELAB": {"L*": 72, "a*": 4, "b*": 10, "C*": 11}, "sunlight_absorbed_by_an_opaque_piece_percent": 56, "daylight_through_a_10_nm_film_percent": 33, "width_of_hyperbolic_range_eV": 0.0, "absorption_of_a_small_sphere_in_water_um2_per_um3": {"400 to 700 nm": 16, "700 to 1350 nm": 4.6}, "mean_interband_ε2_from_800_to_2500_nm": 16}, "ground_state": {"method": "r²SCAN", "program": "dft", "energy_above_hull_meV_per_atom": 0, "magnetic_order": "none"}, "notes_on_the_results": {"notes": ["In this method it is a semimetal, whose few free carriers depend on how the Fermi level is smeared. Their plasma energy comes out about 1.4 eV (1.4 across c and 1.3 along c), which is too rough to count as a value, and the plasmon gets none either.", "Up to 8 eV, the mean ε₂ of the transitions between bands has local peaks of 17 at 0.8 eV, 19 at 1.9 eV, 13 at 4.3 eV and 3.7 at 7.5 eV. It is already over 1 at 0.3 eV, the lowest energy that is looked at, so no onset is given.", "At 633 nm, by axis, ε is 2.6 + 14i across c and 10 + 30i along c. Depending on the polarisation, it reflects 45% across c and 56% along c, a contrast of 11 points.", "The absorption of a small sphere of it in water has no strong, clear peak between 0.5 and 5 eV, but rises to 83 μm² per μm³ by 5 eV. The sphere's plasmon needs ε₁ near −3.5 and a small ε₂.", "From 3.88 eV to 4.33 eV, ε₁ is negative for one polarisation and positive for another, and that is the widest of several such stretches. But to count as hyperbolic it has to be larger in size than ε₂ in both, and no such range is 0.05 eV wide. Within that stretch it comes nearest at 4.09 eV, where ε is 3.0 + 13i across c and −2.5 + 11i along c."]}, "run_times": {"this_property": ["r²SCAN single point with independent-particle optics (6 atoms, 600 k-points, 68 empty bands, k·p interpolation between the k-points): 7.7 min on 4 vCPUs (AMD EPYC)."]}}